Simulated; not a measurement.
{"formula": "MgCd4Te5", "space_group": "I-4m2", "property": "point defect", "of": {"defect": "Cd on Te's site", "site": ["Te", "2c", 0, 0.5, 0.25]}, "method": {"name": "DD-RSH-CAM supercell at one k-point, with the atoms held where r²SCAN+rVV10 left them after a search in PBEsol, and corrected for its size", "program": "VASP 6.6.1, with our DFT code for the band gap and the permittivities, and pydefect 0.10.1 for the correction", "known_error": "This sort of defect wasn't checked systematically, but donors' levels deeper than 0.1 eV were 0.4 eV from measured ones on average, and anion vacancies' 0.2 eV."}, "notes": ["Charges from +2 to −4 were calculated, in a supercell of 50 atoms whose images lie 10.3 Å apart. There, at one mean-value k-point, away from Γ, VASP relaxed 23 defect structures with PBEsol, and then, with r²SCAN+rVV10, the best at each charge that the defect held. A relaxation stops, often at its first step in the second functional, once it is predicted to gain under 4 meV more in the first or 8 meV in the second, and that gain is counted. One that runs out of steps may have up to 50 meV left. The size correction (after Kumagai and Oba) uses a static permittivity of 9.6 to 9.7 by axis. Of three sites it is on the one that is lowest at a charge of −4, by 0.18 and 0.97 eV in PBEsol. Its other charges were started only there, and on another site its levels may differ.", "Only the nearest neighbours are listed, so longer bonds may be left out.", "The remaining notes are on the crystal's structure and ground state.", "The gap in r²SCAN+rVV10 is typically 20 to 30% too narrow, by our tests.", "With spin–orbit coupling a gap in r²SCAN+rVV10 is usually too narrow, so it needn't be nearer the real one than the gap without."], "caution": "Some of these results are doubtful; see the notes after them.", "structure": {"cell": {"a": 4.602, "c": 32.477}, "sites": [["Mg", "2a", 0, 0, 0], ["Cd", "4e", 0, 0, 0.1997], ["Cd", "4e", 0, 0, 0.4009], ["Te", "2c", 0, 0.5, 0.25], ["Te", "4f", 0, 0.5, 0.0484], ["Te", "4f", 0, 0.5, 0.6494]], "relaxed_in": "r²SCAN+rVV10", "starting_structure": "a calculated one, made by putting other elements into a structure from the Materials Project or the Crystallography Open Database and relaxing it with the learned potential PET-OMat"}, "values": {"host_band_gap_eV": 2.31, "stable_charges": [2, 1, 0, -1], "transition_levels": [{"charges": "+2/+1", "above_valence_band_eV": 1.37, "below_conduction_band_eV": 0.94}, {"charges": "+1/0", "above_valence_band_eV": 1.38, "below_conduction_band_eV": 0.93}, {"charges": "0/-1", "above_valence_band_eV": 1.99, "below_conduction_band_eV": 0.32}]}, "ground_state": {"method": "r²SCAN+rVV10", "program": "our DFT code", "energy_above_hull_meV_per_atom": 1, "magnetic_order": "none"}, "notes_on_the_results": {"notes": ["VASP then ran DD-RSH-CAM on five of the defect's structures and on the perfect cell, with the atoms held. Those are the states that were stable in r²SCAN or might become so, and the hybrid hasn't tested any other charge. The valence-band top is the perfect cell's highest level, moved by r²SCAN's step from its k-point to the true top, and the gap of 2.3 eV is DD-RSH-CAM's by our DFT code. These values leave out spin–orbit coupling, which narrows the ground state's gap by 0.25 eV. DD-RSH-CAM's share of exact exchange falls from 100% at short range to 15% at long range, which is the inverse of the crystal's electronic permittivity, and is half way between at 0.4 Å.", "As the Fermi level rises through the gap, the defect's charge goes from +2 to +1, then 0, then −1. (+2/+1) lies 1.37 eV above the valence-band top and 0.94 eV below the conduction-band bottom. (+1/0) lies 1.38 eV above the valence-band top and 0.93 eV below the conduction-band bottom. (0/−1) lies 1.99 eV above the valence-band top and 0.32 eV below the conduction-band bottom.", "Counting from the valence-band top, the study from r²SCAN+rVV10's energies, in HSE06's gap of 1.9 eV, has (+2/0) at 0.94 eV; (0/−1) at 1.63 eV. That puts (+2/0) 0.92 eV and (0/−1) 0.23 eV below HSE06's conduction-band bottom.", "At a charge of −1, with one unpaired electron and 54% of the atoms' spin on three Cd, it has 4 Cd at 2.72 to 2.92 Å, where Te had 4 Cd at 2.82 Å, and lies 0.5 Å off the site, and one Cd atom has moved 1.3 Å off its site. At a charge of 0, it has 4 Cd at 2.83 to 2.93 Å, where Te had 4 Cd at 2.82 Å, and lies 0.5 Å off the site, and 2 Cd atoms have moved 0.9 to 1.0 Å off their sites. At a charge of +1, with one unpaired electron and 70% of the atoms' spin on three Cd and two Te, it has 3 Cd at 2.80 to 3.20 Å, where Te had 4 Cd at 2.82 Å (of which 1 Cd is now 3.45 Å away). At a charge of +2, it has 3 Cd at 3.01 to 3.10 Å, where Te had 4 Cd at 2.82 Å (of which 1 Cd is now 4.70 Å away), and lies 1.2 Å off the site.", "Not every starting structure settled in the search for a distortion that traps a hole at a charge of −2, so a lower state at a charge of −1 may have been missed.", "The charge +1 is stable by only 0.01 eV, which is within this method's error, so it may not be stable at all."]}, "run_times": {"this_property": ["Our DFT code, r²SCAN DFPT permittivity and Born charges with their ground state (10 atoms, 81 k-points, 200-point k-mesh for the density and further k-points of its own for the field's response): 7.5 min on 4 vCPUs (Intel Xeon 6975P-C).", "Our DFT code, RPA@r²SCAN dielectric matrix at one q-point with its ground state (10 atoms, 9 k-points, 1,435 empty bands, 150 eV screening cutoff): 90 s on 16 vCPUs (AMD EPYC).", "Our DFT code, DD-RSH-CAM single point (10 atoms, 49 k-points): 89 s on 16 vCPUs (Intel Xeon).", "Our DFT code, r²SCAN single point, 2 runs (10 atoms): 7 s (25 k-points) and 15 s (128 k-points) on 4 vCPUs (Intel Xeon Platinum 8488C).", "Our DFT code, r²SCAN single point with band energies, 3 runs (10 atoms): from 10 s (25 k-points, bands at 3 k-points) to 24 s (25 k-points, bands at 49 k-points) on 4 vCPUs, summing to 45 s.", "Our DFT code, HSE06 single point (10 atoms, 25 k-points): 37 s on 16 vCPUs (AMD EPYC).", "Our DFT code, r²SCAN DFPT Γ-point phonons, permittivity and Born charges with their ground state (10 atoms, 49 k-points, 200-point k-mesh for the density and further k-points of its own for the field's response): 3.2 min on 4 vCPUs (AMD EPYC 9R45).", "pydefect, finite-size charge corrections, 30 runs: 2 to 4 s each on 4 vCPUs, summing to 73 s.", "Its runs, timed or not, include those on the perfect crystal, and the semilocal search for the defect's structures."]}}